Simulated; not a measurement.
{"formula": "Na3CeF7", "space_group": "Cm", "property": "band gap", "method": {"name": "HSE06, without phonons or spin–orbit coupling, but for the values that name the coupling", "program": "dft", "known_error": "In our three tests on gaps that end in an empty f level, HSE06 without spin–orbit coupling lay 0 to 1.1 eV above the measured optical gap."}, "notes": ["The change that spin–orbit coupling makes to the gap is from HSE06 made self-consistent with it.", "Coordinates of k are in the reciprocal axes of the conventional cell."], "values": {"band_gap_eV": 5.12, "gap_type": "indirect, but nearly direct", "valence_top_at": "Γ", "conduction_bottom_at": "zone-boundary point k = (1, 0, −0.5)", "least_direct_gap_eV": 5.13, "least_direct_gap_at": "zone-boundary point k = (0, 0, 0.5)", "band_gap_with_spin_orbit_eV": 5.0, "gap_type_with_spin_orbit": "direct", "conduction_bottom_with_spin_orbit_at": "Γ", "least_direct_gap_with_spin_orbit_eV": 5.0}, "structure": {"cell": {"a": 8.163, "b": 7.467, "c": 6.902, "beta": 128.79}, "sites": [["Na", "2a", 0, 0, 0], ["Na", "4b", -0.0077, 0.2746, 0.5593], ["Ce", "2a", 0.4547, 0, 0.0035], ["F", "2a", 0.1026, 0, 0.7608], ["F", "2a", 0.3926, 0, 0.2763], ["F", "2a", 0.6548, 0, 0.8825], ["F", "4b", 0.1468, 0.2761, 0.2444], ["F", "4b", 0.3402, 0.2354, 0.7524]], "relaxed_in": "r²SCAN", "starting_structure": "a calculated one from the Materials Project"}, "ground_state": {"method": "r²SCAN", "program": "dft", "energy_above_hull_meV_per_atom": 25, "band_gap_eV": 3.28, "magnetic_order": "none"}, "run_times": {"this_property": ["HSE06 single point with band energies (11 atoms, 32 k-points, bands at 3 k-points): 45 s on 16 vCPUs (Intel Xeon).", "r²SCAN+SOC single point with band energies (11 atoms, 36 k-points, with a search for the band edges over many further k-points): 7 s on 16 vCPUs (AMD EPYC).", "HSE06+SOC single point with band energies (11 atoms, 32 k-points, bands at 1 k-point): 2.3 min on 16 vCPUs (AMD EPYC).", "Together these used 51 vCPU-minutes."]}}